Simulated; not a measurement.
{"formula": "Eu2P3O10", "space_group": "Cm", "property": "band gap", "method": {"name": "HSE06, without phonons or spin–orbit coupling", "program": "The DFT code, with its own PAW data", "known_error": "We have no test on trivalent europium, whose empty 4f level may set the gap, and in our tests on three chalcogenides of divalent europium, whose gaps start from 4f levels, HSE06 was 1 to 1.5 eV narrower than the measured gap."}, "notes": ["HSE06 with spin–orbit coupling isn't set up here for magnets.", "Spin–orbit coupling, which is left out, splits a partly filled f shell, and may change this gap markedly.", "The remaining notes are on the crystal's structure and ground state.", "r²SCAN can make the volume of a compound of divalent Eu 5% too small. It also binds trivalent Eu too weakly, by about 0.6 eV for each Eu atom beyond its usual error, in our test against measurement.", "r²SCAN can choose the wrong magnetic order in a metal."], "caution": "The crystal's structure or ground state is in some doubt; see the notes after the results.", "structure": {"cell": {"a": 5.479, "b": 14.542, "c": 4.806, "beta": 99.01}, "sites": [["Eu", "4b", 0, 0.1459, 0], ["P", "2a", 0.4458, 0, 0.7754], ["P", "4b", 0.0754, 0.3372, 0.4768], ["O", "2a", 0.2477, 0, 0.9611], ["O", "2a", 0.7118, 0, 0.9067], ["O", "4b", 0.138, 0.2753, 0.7321], ["O", "4b", 0.3078, 0.3847, 0.4202], ["O", "4b", 0.3848, 0.0854, 0.5714], ["O", "4b", 0.4123, 0.204, 0.224]], "relaxed_in": "r²SCAN", "starting_structure": "a guess, made by putting other elements into another crystal's structure, and relaxing or resizing it with learned potentials"}, "values": {"band_gap_eV": 0.19, "gap_type": null, "least_direct_gap_eV": null, "band_gap_with_spin_orbit_eV": null}, "ground_state": {"method": "r²SCAN", "program": "dft", "energy_above_hull_meV_per_atom": 0, "band_gap_eV": 0.0, "magnetic_order": "ferromagnetic", "kind_of_order_is_decided_in_this_method": false}, "notes_on_the_results": {"notes": ["By itself the majority spin has a gap of 0.19 eV, and the minority spin one of 7.36.", "The band edges were sought over the whole zone, but the least direct gap wasn't.", "HSE06's state is the lowest that the DFT code found in a search among other orbitals, spin states and valences, in the ground state's cell and magnetic order.", "It lies 0.6 meV per atom below the state that HSE06 reaches without a search, which over the whole zone has no gap, or one under 0.05 eV.", "So the result hangs on a very small difference in energy.", "Its electrons have less symmetry than the structure, which wasn't relaxed in that state.", "A distortion would probably widen the gap.", "The search can miss a lower state, and doesn't try orders of the charges or orbitals that need a larger cell.", "The gap is from a k-mesh of 90 points, and changes by under 1% on one of 224.", "The remaining notes are on the crystal's structure and ground state.", "Its Eu has a moment of about 6 μB, which marks it as trivalent, or nearly so. The real trivalent ion has no moment in its ground state, since its orbital moment, which is left out here, cancels its spin. r²SCAN also puts its one empty majority-spin 4f level at or just above the Fermi level, which closes any real gap or makes it far too narrow.", "The magnetic order is undecided, since the lowest states are too close to rank with confidence.", "r²SCAN puts europium's filled 4f states too high, which often closes a gap, and then makes its magnetic order unreliable. In that functional the crystal's electrons nearly fill whole bands, so the real one may well be a semiconductor."]}, "run_times": {"this_property": ["HSE06 single point (15 atoms, 90 k-points, spin-polarised): 3.3 min on 16 vCPUs (Intel Xeon).", "HSE06 search for a lower state of the electrons (15 atoms, 90 k-points, spin-polarised): 56 min on 16 vCPUs (Intel Xeon).", "HSE06 single point with a search for the band edges (15 atoms, 90 k-points, spin-polarised): 2.6 min on 16 vCPUs (Intel Xeon).", "HSE06 single point with a search for the band edges, on a denser k-mesh (15 atoms, 224 k-points, spin-polarised): 6.1 min on 16 vCPUs (Intel Xeon).", "HSE06 single point, repeated for the band edges of the state without a search (15 atoms, 90 k-points, spin-polarised): 1.9 min on 16 vCPUs (Intel Xeon).", "HSE06 single point for the band edges of the state without a search (15 atoms, 90 k-points, spin-polarised): 69 s on 16 vCPUs (Intel Xeon).", "Together these used 19 vCPU-hours."]}}